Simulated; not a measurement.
{"step": "Si–Si + H₂S → Si–SH + H–Si", "site": "a vacancy of O", "place": "1.4 Å into the Si from interface 1, Si(001) under SiO₂", "stack": "SiO₂ on Si(001) (model 2)", "series": ["the reactions of one O vacancy (at O238, a vacancy of O) in a stack of SiO₂ on Si(001) (model 2), by the reagent"], "model": "The clean cell has 257 atoms and is 12.2 × 12.2 Å in the plane. It repeats 18 Å of Si and 12 Å of amorphous SiO₂, with no vacuum. In the plane the Si has r²SCAN's lattice constant (a = 5.444 Å). The film is one small, fully bonded network of about 2.2 g/cm³, which stands in for the glass. The channel's atoms with one, two and three bonds to O number 5, 4 and 3 at interface 1, and 3, 4 and 5 at interface 2. The cell is one of 48 networks that were annealed by switching bonds under a model of springs, with six H atoms on chosen sorts of site. The learned potential PET-MAD relaxed the lowest, and r²SCAN chose among eight for a low energy, a clean gap, a small field in the channel and a usual density. The cell was aged until 47 anneals and pushes with PET-MAD proposed nothing that r²SCAN put 0.01 eV lower. r²SCAN then relaxed its atoms and its period. A real interface has many local structures, and this is only one.", "method": "Plane-wave PAW DFT in our DFT code, with waves that fade out about a cutoff of 510 eV and end at 561, the one k-point (¼, ¼, ¼) and 0.01 eV of Gaussian smearing. A model of springs sketched routes for this step, with its possible partners and the sides from which they meet. A learned potential followed those, and proposed 4 routes. The meta-GGA r²SCAN took a single point at each one's top, and relaxed the ends of each, with all atoms free in a fixed lattice. It ran a climbing-image nudged elastic band of five inner images on 3 of them, and the one with about the lowest top is given, with a preference for the named bonds and for low ends. The screened hybrid HSE06 then relaxed that route's ends and band again. The values in the double range-separated hybrid HISS are single points on HSE06's structures. The values in r²SCAN+rVV10 and the GGA RPBE are single points on r²SCAN's structures. The periodic images of each stage's fitted dipole are removed by this study's own model of layered dielectrics. Every functional's start, top and end were solved with a search for lower electronic states. This is one step at one site of one model, and another mechanism can be lower. The energies have no vibrations, tunnelling or temperature.", "known_errors": "Against 10 measured activation energies of H₂'s reaction with dangling bonds and of the H's loss, with zero-point terms, HSE06 was 0.35 eV off on average (16% of their size). That missed our marks, but beat predicting no change between like cases. The others' mean misses were: HISS 0.36 eV (17%), r²SCAN 0.39 eV (18%). At the Si and Ge of a channel, its barriers counted from H₂ in the gas were on average 0.33 eV too low (21%), and its energies to free an H atom 0.48 eV too high (18%). Some of the measured barriers count from H₂ dissolved in the oxide, which could move that first error by 0.1 eV (6%) either way. Those are all in Si, SiGe, SiC or SiO₂, and no other material's, passivant's or step's energy was checked. In 162 cases drawn at random, a wider search from another seed found a top over 0.1 eV lower in r²SCAN for 11, by up to 1.05 eV (65% of its barrier). In 124 cases, VASP's r²SCAN barrier on the same structures differed by 0.01 eV on average (0.9%). A site alone was relaxed once from the clean stack's structure, with no search for lower forms. ", "notes": ["In HSE06 and r²SCAN an atom over 5 Å away moves by over 0.4 Å between the ends, so the energies may include a change in the stack itself."], "conventions": "The reaction energy is the end's less the start's. Each is this route's own local minimum, with the reactants or the products side by side, and their lowest form can lie well under it. Atoms keep their numbers in the clean stack, but for added ones and the site's own H, which follow those, and z runs across the layers. Each near atom is given in one periodic image, so a bond may cross the cell's edge. An IAO charge is an atom's charge in our DFT code's intrinsic atomic orbitals.", "bonds_in_HSE06": {"broken": ["Si5–Si128", "S258–H260"], "formed": ["Si5–H260", "Si128–S258"]}, "barrier_eV": {"HSE06": 1.19, "HISS": 1.35, "r²SCAN": 1.1, "r²SCAN+rVV10": 1.1, "RPBE": 1.04}, "reverse_barrier_eV": {"HSE06": 1.74, "HISS": 1.96, "r²SCAN": 1.65, "r²SCAN+rVV10": 1.63, "RPBE": 1.55}, "reaction_energy_eV": {"HSE06": -0.55, "HISS": -0.62, "r²SCAN": -0.55, "r²SCAN+rVV10": -0.53, "RPBE": -0.51}, "eV over the neutral site alone and H₂S in the gas": {"start": {"HSE06": 1.15, "HISS": 1.11, "r²SCAN": 0.85, "r²SCAN+rVV10": 0.49, "RPBE": 1.69}, "top": {"HSE06": 2.34, "HISS": 2.46, "r²SCAN": 1.95, "r²SCAN+rVV10": 1.59, "RPBE": 2.73}, "end": {"HSE06": 0.6, "HISS": 0.5, "r²SCAN": 0.3, "r²SCAN+rVV10": -0.04, "RPBE": 1.19}}, "agreement_of_the_functionals": {"spread_of_the_barrier": "0.31 eV, or 26% of HSE06's barrier", "all_give_the_reaction_energy_one_sign": true}, "paths": {"HSE06": {"distance_along_it_angstrom": [0.0, 1.09, 2.25, 3.34, 4.36, 5.59, 6.78], "uncorrected_energy_eV": [0.0, 0.06, 0.14, 0.4, 1.19, -0.11, -0.56], "lengths_angstrom": {"Si5–Si128": [2.5, 2.5, 2.5, 2.58, 2.92, 3.33, 3.57], "Si5–H260": [3.17, 2.72, 2.63, 2.3, 1.82, 1.5, 1.48], "Si128–S258": [3.13, 3.07, 3.0, 3.1, 2.84, 2.28, 2.18], "S258–H260": [1.34, 1.34, 1.33, 1.35, 1.8, 2.5, 2.63]}}, "r²SCAN": {"distance_along_it_angstrom": [0.0, 0.98, 2.4, 3.37, 4.59, 5.81, 6.95], "uncorrected_energy_eV": [0.0, 0.07, 0.17, 0.36, 1.1, -0.18, -0.55], "lengths_angstrom": {"Si5–Si128": [2.51, 2.51, 2.51, 2.57, 2.94, 3.32, 3.58], "Si5–H260": [3.18, 2.75, 2.69, 2.41, 1.83, 1.51, 1.48], "Si128–S258": [3.13, 3.07, 3.01, 3.14, 2.83, 2.31, 2.19], "S258–H260": [1.34, 1.34, 1.33, 1.34, 1.78, 2.53, 2.64]}}}, "hydrogen's_vibrations_in_r²SCAN": {"moving_atoms_with_all_others_held": ["H260"], "harmonic_modes_per_cm": {"start": [482, 836, 2677], "top": ["880i", 744, 1418], "end": [630, 884, 2128]}, "zero_point_energy_to_add_eV": {"barrier": {"H": -0.114, "D": -0.08}, "reverse_barrier": {"H": -0.092, "D": -0.065}, "reaction_energy": {"H": -0.022, "D": -0.015}}}, "rates": {"about": "Estimates as (kT/h) exp(−barrier/kT), with any zero-point term above, and with no entropy or tunnelling. They are for atoms that already lie as at that end, so the supply of a reactant isn't in them. A barrier under 0.15 eV has none, nor has a path with no top between its ends, or an end that is held or that lies over a dip. The isotope ratio is from the harmonic partition functions of the modes above. An error of 0.1 eV is a factor of 18 at 125 °C, and of 6 at 400 °C.", "forward at 125 °C": {"log10_per_second": {"HSE06": -0.7, "HISS": -2.7, "r²SCAN": 0.4, "r²SCAN+rVV10": 0.4, "RPBE": 1.2}, "spread_in_decades": 3.9, "rate_over_that_with_D_for_every_moving_H": 3.0}, "forward at 400 °C": {"log10_per_second": {"HSE06": 5.1, "HISS": 3.9, "r²SCAN": 5.8, "r²SCAN+rVV10": 5.8, "RPBE": 6.2}, "spread_in_decades": 2.3, "rate_over_that_with_D_for_every_moving_H": 2.0}, "reverse at 125 °C": {"log10_per_second": {"HSE06": -7.9, "HISS": -10.7, "r²SCAN": -6.8, "r²SCAN+rVV10": -6.5, "RPBE": -5.5}, "spread_in_decades": 5.2, "rate_over_that_with_D_for_every_moving_H": 2.4}, "reverse at 400 °C": {"log10_per_second": {"HSE06": 0.8, "HISS": -0.8, "r²SCAN": 1.5, "r²SCAN+rVV10": 1.6, "RPBE": 2.2}, "spread_in_decades": 3.0, "rate_over_that_with_D_for_every_moving_H": 1.8}}, "electrons_in_HSE06": {"gap of Si, eV": 1.13, "start": {"iao_charges": {"S258": -0.12, "H259": 0.14, "H260": 0.14, "Si5": 0.54, "Si128": -0.13}}, "top": {"iao_charges": {"S258": -0.41, "H259": 0.12, "H260": 0.01, "Si5": 0.61, "Si128": 0.1}}, "end": {"iao_charges": {"S258": -0.26, "H259": 0.13, "H260": -0.16, "Si5": 0.66, "Si128": 0.12}}}, "ends_in_HSE06": {"start": [{"atom": "S258", "bonds_angstrom": {"H260": 1.335, "H259": 1.34}, "bond_angles_degrees": [94.5]}, {"atom": "H259", "bonds_angstrom": {"S258": 1.34}}, {"atom": "H260", "bonds_angstrom": {"S258": 1.335}}, {"atom": "Si5", "bonds_angstrom": {"O226": 1.655, "Si111": 2.458, "Si120": 2.479, "Si128": 2.499}, "bond_angles_degrees": [98.3, 110.8, 111.2, 111.4, 111.5, 113.2]}, {"atom": "Si128", "bonds_angstrom": {"Si119": 2.339, "Si131": 2.359, "Si114": 2.384, "Si5": 2.499}, "bond_angles_degrees": [94.2, 96.8, 106.7, 107.2, 113.2, 138.8]}], "end": [{"atom": "S258", "bonds_angstrom": {"H259": 1.342, "Si128": 2.181}, "bond_angles_degrees": [101.2]}, {"atom": "H259", "bonds_angstrom": {"S258": 1.342}}, {"atom": "H260", "bonds_angstrom": {"Si5": 1.48}}, {"atom": "Si5", "bonds_angstrom": {"H260": 1.48, "O226": 1.638, "Si120": 2.367, "Si111": 2.439}, "bond_angles_degrees": [93.1, 96.2, 108.2, 110.8, 120.6, 121.3]}, {"atom": "Si128", "bonds_angstrom": {"S258": 2.181, "Si131": 2.302, "Si114": 2.337, "Si119": 2.397}, "bond_angles_degrees": [89.4, 96.1, 108.5, 112.2, 117.1, 129.9]}]}, "near_atoms_in_HSE06_angstrom": {"start": {"H260": [0.0, 0.06, 2.15], "Si128": [0.01, -1.27, -0.83], "S258": [1.27, -0.19, 1.83], "Si5": [-1.12, 0.96, -0.68], "H259": [1.58, -0.7, 3.03], "O226": [-1.35, 1.41, 0.9], "Si111": [0.63, 2.31, -1.75], "Si114": [2.0, -0.97, -2.1], "Si131": [0.96, -2.88, 0.61], "Si119": [-1.69, -2.36, -2.01], "Si127": [2.71, 2.25, -0.46], "O191": [0.17, -3.08, 2.02], "Si102": [1.3, 0.78, -3.41], "Si168": [3.73, 0.07, -0.81], "O221": [2.55, -2.59, 0.94], "Si153": [-2.26, 2.51, 1.66], "O254": [2.53, 2.63, 1.13], "Si120": [-3.25, 1.06, -1.94], "O202": [1.01, 2.21, 3.36], "O207": [-0.89, 0.51, 4.07], "Si109": [-2.42, -0.59, -3.38], "Si122": [3.84, -1.61, 0.79], "Si1": [2.51, 2.42, 2.75], "O225": [-1.64, 2.72, 3.13], "Si170": [-0.46, 2.07, 4.01], "O211": [-2.12, 3.95, 0.94], "Si154": [-0.67, -3.2, 3.38], "O189": [-2.23, -3.1, 3.05], "O235": [-0.34, -2.03, 4.44], "O179": [4.29, -1.02, 2.24], "O243": [3.64, 1.33, 3.21], "Si163": [-0.66, -0.64, 5.18], "O198": [0.64, -0.17, 5.98]}, "top, those over 0.1 Å from the start": {"H260": [0.0, 0.0, 0.0], "Si128": [0.11, -1.46, -0.84], "S258": [1.27, 0.03, 1.27], "Si5": [-1.23, 1.13, -0.73], "H259": [0.29, -0.24, 2.14], "O226": [-1.55, 1.48, 0.83], "Si131": [1.02, -3.0, 0.67], "O221": [2.58, -2.68, 1.01], "Si153": [-2.37, 2.56, 1.71], "O254": [2.64, 2.73, 1.13], "O202": [1.01, 2.16, 3.27], "O211": [-2.21, 4.0, 1.01]}, "end, those over 0.1 Å from the start": {"H260": [-1.03, 0.01, -1.12], "Si128": [0.35, -1.7, -0.67], "S258": [0.7, -0.18, 0.86], "Si5": [-1.41, 1.4, -0.8], "H259": [-0.24, -0.5, 1.76], "O226": [-1.73, 1.5, 0.8], "Si111": [0.59, 2.44, -1.73], "Si131": [1.21, -3.29, 0.76], "Si119": [-1.65, -2.26, -1.86], "O191": [0.29, -3.2, 2.1], "Si102": [1.23, 0.79, -3.33], "O221": [2.69, -2.72, 1.15], "Si153": [-2.41, 2.6, 1.75], "Si120": [-3.41, 1.27, -2.06], "O202": [1.02, 1.95, 3.21], "O207": [-0.89, 0.39, 4.01], "Si109": [-2.43, -0.51, -3.28], "Si170": [-0.42, 1.93, 3.94], "O211": [-2.22, 4.03, 1.03], "O235": [-0.32, -2.13, 4.49], "O179": [4.39, -1.06, 2.27]}}, "other_routes_in_r²SCAN": ["Its top lies 0.03 eV over the given one's.", "Its top lies 0.09 eV over the given one's."], "run_times": ["r²SCAN relaxation in our DFT code (257 atoms): 65 s on 16 vCPUs (AMD EPYC).", "r²SCAN single point with a search for lower states in our DFT code, 5 runs (256 to 259 atoms): 107 to 219 s each on 16 vCPUs (AMD EPYC, Intel Xeon 6975P-C).", "sketches of the reaction's routes from a model of springs: 4 s on 2 vCPUs (Intel Xeon).", "searches for saddles and their ends with a learned potential, and not DFT (259 atoms): 79 s on one shared H100.", "r²SCAN single point in our DFT code, 4 runs (259 atoms): 48 to 128 s each on 16 vCPUs (AMD EPYC, Intel Xeon).", "r²SCAN relaxation of a reaction's end in our DFT code, 9 runs (256 to 259 atoms): 71 to 310 s each on 16 vCPUs (AMD EPYC, AMD EPYC 9755, Intel Xeon, Intel Xeon 6975P-C).", "r²SCAN elastic band in our DFT code, 3 runs (259 atoms): 772 to 1,324 s each on 16 vCPUs (AMD EPYC, AMD EPYC 9755).", "HSE06 relaxation in our DFT code (257 atoms): 22 s on one H200.", "HSE06 single point with a search for lower states in our DFT code, 2 runs (256 to 257 atoms): 33 to 37 s each on one H200.", "HSE06 relaxation of a reaction's end in our DFT code, 3 runs (256 to 259 atoms): 257 to 608 s each on 16 vCPUs (AMD EPYC, Intel Xeon).", "HSE06 elastic band in our DFT code (259 atoms): 1,894 s on 32 vCPUs (AMD EPYC).", "HSE06 single point with a search for lower states in our DFT code, 3 runs (259 atoms): 516 to 549 s each on 32 vCPUs (AMD EPYC).", "HISS single point with a search for lower states in our DFT code, 3 runs (259 atoms): 620 to 817 s each on 32 vCPUs (AMD EPYC, Intel Xeon).", "HISS single point with a search for lower states in our DFT code, 2 runs (256 to 257 atoms): 46 to 66 s each on one H200.", "RPBE single point with a search for lower states in our DFT code, 5 runs (256 to 259 atoms): 74 to 127 s each on 16 vCPUs (AMD EPYC, AMD EPYC 9755).", "r²SCAN+rVV10 single point with a search for lower states in our DFT code, 5 runs (256 to 259 atoms): 90 to 272 s each on 16 vCPUs (AMD EPYC, Intel Xeon).", "r²SCAN displacements of hydrogen in our DFT code, 3 runs (259 atoms): 159 to 558 s each on 16 vCPUs (AMD EPYC, Intel Xeon)."]}